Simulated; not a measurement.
{"formula": "Nb2FePtSn2", "space_group": "I-42d", "property": "large polarons", "method": {"name": "r²SCAN, by Fröhlich's model and Feynman's solution of it, from the band masses, the Born charges and the vibrations at Γ", "program": "dft", "known_error": "In our tests on six simple semiconductors and halides, the electrons' coupling lay within 20% of the value that follows from measurements in five (listed by Devreese, arXiv:cond-mat/0004497) and was half of it in CuCl (whose measured phonon we took from memory), and holes, edges of d or f bands and compounds of Pb, Bi or Po weren't tested."}, "notes": ["Spin–orbit coupling is left out. Where an edge is made of the levels of Pt or Sn, other than s levels, it can change that carrier's mass severalfold, and the other values change with the mass.", "Masses are in electron masses, at the polar phonons' energy from each band edge, and α is the Fröhlich coupling. The model leaves out short-range forces, which can trap a carrier whatever its α.", "Here k is in the reciprocal vectors of the cell that is given.", "The remaining notes are on the crystal's structure and ground state.", "In an intermetallic compound, boride, carbide or silicide of a transition metal, the gap in r²SCAN can be too wide as well as too narrow."], "caution": "Some of these results are doubtful; see the notes after them.", "values": {"electron_frohlich_coupling": null, "electron_polaron_binding_meV": null, "electron_polaron_mass_m_e": null, "hole_frohlich_coupling": 0.477, "hole_polaron_binding_meV": 16, "hole_polaron_mass_m_e": 1.6, "mean_longitudinal_polar_phonon_meV": 33}, "structure": {"cell": {"a": 6.118, "c": 12.12}, "sites": [["Nb", "8d", 0.2327, 0.25, 0.125], ["Fe", "4a", 0, 0, 0], ["Pt", "4b", 0, 0, 0.5], ["Sn", "8d", 0.7611, 0.25, 0.125]], "relaxed_in": "r²SCAN", "starting_structure": "a calculated one from the Open Quantum Materials Database"}, "ground_state": {"method": "r²SCAN", "program": "dft", "energy_above_hull_meV_per_atom": 0, "magnetic_order": "none"}, "notes_on_the_results": {"notes": ["ε∞ is 22.50 and ε₀ is 37.8, and 1/ε∞ − 1/ε₀, as a mean over directions, is 0.0180. The longitudinal polar modes that screen most lie between 22 and 39 meV.", "Electrons, at Γ: the conductivity mass is 0.30, and α uses ⟨√m⟩² = 0.32. Summed over the polar modes, α is 0.21, and with a mean phonon of 33 meV the length √(ħ/2mω) is 19.0 Å. The polaron is bound by 6.9 meV, and its mass is 0.31. By direction and band, the masses run from about 0.22 to 0.82 or more, so one mass stands for them only roughly. None of these numbers for the electrons counts as a value, since in r²SCAN another valley at the zone-boundary point k = (0, 0, 1), or a flat stretch of the band, lies within 0.05 eV of their edge, and the model leaves that out.", "Holes, at the zone-boundary point k = (0.5, 0.5, 0): the conductivity mass is 1.4, and α uses ⟨√m⟩² = 1.6, over 2 bands. Summed over the polar modes, α is 0.48, and with a mean phonon of 33 meV the length √(ħ/2mω) is 8.5 Å. The polaron is bound by 15.7 meV, and its mass is 1.6. With the band's anisotropy, the coupling is taken to add to the polaron's mass as α = 0.72 would in a round band. By direction and band, the masses run from about 0.65 to 20 or more, so one mass stands for them only roughly. Another valley at Γ, 0.12 eV further from the gap, is left out.", "With so narrow a calculated gap, ε∞ and a light band's mass can be far off, and the polarons' values with them."]}, "run_times": {"this_property": ["r²SCAN DFPT Γ-point phonons, permittivity and Born charges with their ground state (12 atoms, 5×5×5 k-mesh, 7×7×7 k-mesh for the density and further k-points of its own for the field's response): 67 s on 16 vCPUs (AMD EPYC).", "r²SCAN single point with band energies, 6 runs (12 atoms, 5×5×5 k-mesh): from 12 s (bands at 3 k-points) to 35 s (bands at 42 k-points) on 4 vCPUs (Intel Xeon), summing to 2.6 min.", "Together these used 28 vCPU-minutes."]}}